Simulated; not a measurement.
{"formula": "ZnSe", "crystal": "ZnSe", "space_group": "F-43m", "property": "how much a point defect lowers the lattice thermal conductivity", "of": {"defect": "Fe on Zn's site", "site": "4a (0, 0, 0)", "charge": 0, "unpaired_electrons": 4, "guest's_distance_from_that_site_in_r²SCAN_Å": 0.0, "masses_amu": {"Fe": 55.8, "Zn": 65.4}, "1e20_per_cm3_as_percent_of_the_atoms": 0.23}, "series": ["Defects on Zn's site in ZnSe, at a charge of 0, as scatterers of heat", "Fe on Zn's site in ZnSe, at each charge, as a scatterer of heat", "Fe on Zn's site in different crystals, at a charge of 0, as a scatterer of heat"], "method": {"programs": "VASP 6.6.1 for the forces, phono3py 4.13 for three-phonon scattering and the Boltzmann equation, FourPhonon 1.3 for four-phonon scattering, and our own scripts for the sum over the three lowest branches, isotope scattering (by Tamura's formula), relaxations, force constants and T-matrix", "steps": ["The defect's spin and starting structure were taken from a separate search of ours in VASP, among several structures. By that search's energies in r²SCAN, set against HSE06's band edges, this is its stable charge for Fermi levels from 0.76 to 2.38 eV above the valence-band top, in a gap of 2.42 eV.", "It was relaxed in r²SCAN in supercells of 64 and 216 sites, and from r²SCAN's structure in HSE06 and in PBEsol in 64, each at that method's own lattice constants, with its spin held. Since one k-point can distort a defect in the small supercell, r²SCAN relaxed it there with 4 symmetric ones, and the force that one alone then leaves was taken out of the other two methods' relaxations. Its distances and stretching constants are given for the large supercell in r²SCAN, and for the small one in the other two.", "In each of those, force constants were calculated for the guest and its first neighbours, and for any far-moved or spin-bearing atoms and their neighbours, by moves of ±0.02 Å, with symmetry used for equivalent atoms. In r²SCAN's small supercell that was done for the nearest 17 atoms, out to about the second neighbours, and every method takes the outer ones' part from there. HSE06 and PBEsol take the change from the small supercell to the large one from r²SCAN. Further out, to about 11 Å, the change in the force constants comes from the defect's strain and the pure crystal's third-order constants.", "Each phonon's rate of scattering is the T-matrix's, which holds to all orders for one defect in an endless crystal (after Mingo and others, 2010). It's averaged over the defect's orientations, multiplied by the concentration, and added to the phonon's other rates. A rate that is given for a frequency is a weighted mean over the phonons within about 12% of it, each scaled to it as the fourth power (or within about 20% and as the square, for the pure crystal's). So near a sharp resonance it can be far from the rate at that very frequency. Mass and bonds interfere, so their separate parts don't add up to the whole. A resonance here is a frequency at which one scattering channel's phase shift rises through an odd multiple of π/2, where that channel scatters as strongly as it can. It may be sharp or very broad, and is counted only if the shift goes on by at least 0.1π before it falls back. The shifts are found with the crystal's spectrum smoothed over about 0.2% of its highest frequency, so a resonance that needs a sharper feature of that spectrum, such as a flat band's edge, isn't counted. In 200 tests on coarser grids of frequencies and wavevectors, 96% gave the same result within 3%. In the others the lowest resonance moved by up to 60%, or was found on only one grid.", "The pure crystal was relaxed in each method, at 0 K and with no thermal expansion. HSE06's was relaxed in r²SCAN with the hybrid's change in the forces and stress added, as found in a supercell of 64 atoms.", "Its harmonic force constants come from moving each atom by ±0.02 Å, in r²SCAN in a supercell of 216 atoms. HSE06's and PBEsol's are those, plus the method's own difference from r²SCAN in 64 atoms. Each supercell has one k-point, away from Γ, and a cutoff of 420 eV. The dipoles' long-range part has VASP's Born charges in PBEsol, and the electronic permittivity in r²SCAN from our DFT code. It's multiplied by 1.04 in HSE06 and 0.86 in PBEsol, as fitted to their distant force constants.", "Its third- and fourth-order constants were fitted to the forces in small, randomly shaken supercells, in r²SCAN and in PBEsol. HSE06 has no fit of its own. It takes r²SCAN's, with the third order multiplied by 0.97, the ratio of the two methods' cubic forces in one shaken supercell.", "The conductivity is the lattice's alone, with three-phonon, four-phonon and natural isotope scattering, and is a mean over directions unless one is named. Relaxation times were summed over a mesh of 29,791 wavevectors, except in the three lowest branches, which our own script summed over 6,000 distinct ones that crowd towards Γ. There the three- and four-phonon rates are interpolated, with the three-phonon ones near Γ calculated on meshes two and four times as fine. For longer waves than were calculated, both are taken to fall as the square of the frequency. What the full solution of the Boltzmann equation adds to the relaxation times' result was taken from a mesh of 9,261 wavevectors, and the tunnelling between branches was added."], "known_error": "This method missed our pass mark against measurements at 300 K. For 11 impurities that give few free carriers, r²SCAN's added thermal resistivity is typically off by a factor of 1.6, either way, where the mark was 1.5. The worst three are off by 2.5 to 3, and the conductivity itself typically by 22%. Of 21 pairs of their samples that differ clearly, 15 are in the right order. A twelfth impurity gave no result. The change in the force constants is cut off beyond the nearest atoms, in every method alike. Against r²SCAN's own forces for a frozen sound wave, on ten dopants, that put the bonds' part of the scattering off by about 10% in the middle of the acoustic band, and by a typical factor of 1.5 (2.7 at worst) at the lowest frequencies tested, either way. Against published calculations of 12 defects, r²SCAN's added resistivity is within 40% for nine. For three shallow dopants it's about two to four times smaller than theirs, which we haven't explained."}, "results": {"r²SCAN": {"mean_conductivity_at_300_K_W_per_m_K": {"pure": 18.6, "1e17 per cm³": 18.6, "1e18 per cm³": 18.6, "1e19 per cm³": 18.5, "1e20 per cm³": 17.8, "1e21 per cm³": 14.0}, "defects_per_cm3_that_lower_it_by": {"a tenth": 2.7e+20, "half": "over 1e21"}, "with_1e20_defects_per_cm3": {"fall_at_300_K_percent": 4.2, "added_thermal_resistivity_at_300_K_m_K_per_kW": 2.4, "conductivity_at_300_K_with_part_of_the_scattering_W_per_m_K": {"the change of mass alone": 18.5, "the change of the bonds alone": 17.8}, "other_conductivities_W_per_m_K": {"at 200 K": {"pure": 30.1, "with_defects": 28.1}, "at 400 K": {"pure": 13.2, "with_defects": 12.8}, "at 600 K": {"pure": 8.05, "with_defects": 7.91}, "with boundaries that limit free paths to 20 nm, at 300 K": {"pure": 4.23, "with_defects": 4.1}, "with boundaries that limit free paths to 100 nm, at 300 K": {"pure": 8.59, "with_defects": 8.22}, "with boundaries that limit free paths to 1000 nm, at 300 K": {"pure": 14.4, "with_defects": 13.7}}, "below_which_half_of_the_heat_is_carried_by_relaxation_times_at_300_K": {"frequency_THz": {"pure": 1.4}, "free_path_nm": {"pure": 110}}, "mean_scattering_rates_of_phonons_at_300_K_per_ns": {"0.5 THz": {"by_the_defects": 0.01, "by_their_mass_alone": 0.00038, "by_their_bonds_alone": 0.01, "in_the_pure_crystal": 4.4}, "1 THz": {"by_the_defects": 0.22, "by_their_mass_alone": 0.0086, "by_their_bonds_alone": 0.22, "in_the_pure_crystal": 9.2}, "1.5 THz": {"by_the_defects": 1.7, "by_their_mass_alone": 0.084, "by_their_bonds_alone": 1.9, "in_the_pure_crystal": 32}, "2 THz": {"by_the_defects": 9.4, "by_their_mass_alone": 0.69, "by_their_bonds_alone": 12, "in_the_pure_crystal": 72}}}, "lowest_resonance": "none up to 3.7 THz, below which over 90% of the pure crystal's heat is carried", "the_guest's_neighbours": [{"to": "4 Se", "distance_Å": 2.45, "stretching_constant_eV_per_Å2": 4.6}], "Zn's_neighbours_in_the_pure_crystal": [{"to": "4 Se", "distance_Å": 2.45, "stretching_constant_eV_per_Å2": 3.9}], "principal_stiffnesses_against_moving_that_atom_alone_eV_per_Å2": {"Fe": [7.0, 7.0, 7.7], "Zn in the pure crystal": [6.2, 6.2, 6.2]}}, "HSE06": {"no_result": "The electrons didn't reach self-consistency in HSE06 by any of the solvers that were tried. "}, "PBEsol": {"no_result": "Relaxed in PBEsol, in the small supercell, its highest filled level reaches the lowest empty one of that spin. Its vibrations would then mix those levels, which force constants don't describe."}}, "agreement": "Fewer than two methods gave a result, so there's nothing to compare.", "structure": {"host": {"cell_in_Å": {"r²SCAN": {"a": 5.667}, "HSE06": {"a": 5.701}, "PBEsol": {"a": 5.64}}, "sites_in_r²SCAN": [["Zn", "4a", 0.0, 0.0, 0.0], ["Se", "4c", 0.25, 0.25, 0.25]], "starting_structure": "a measured one from the Crystallography Open Database"}, "the_guest's_place_in_r²SCAN_as_fractions_of_the_cell": [0.0, 0.0, 0.0], "nearby_atoms_in_r²SCAN_in_Å_from_the_guest_with_x_along_a_and_y_in_the_plane_of_a_and_b": [["Fe", 0.0, 0.0, 0.0], ["Se", 1.43, 1.41, 1.41], ["Se", -1.43, 1.41, -1.41], ["Se", 1.43, -1.41, -1.41], ["Se", -1.43, -1.41, 1.41], ["Zn", 0.0, 2.83, -2.83], ["Zn", 0.0, -2.83, 2.83], ["Zn", 0.0, -2.83, -2.83], ["Zn", 0.0, 2.83, 2.83], ["Zn", 2.84, 2.84, 0.0], ["Zn", 2.84, 0.0, -2.84], ["Zn", -2.84, -2.84, 0.0], ["Zn", -2.84, 0.0, -2.84], ["Zn", 2.84, 0.0, 2.84], ["Zn", 2.84, -2.84, 0.0], ["Zn", -2.84, 2.84, 0.0], ["Zn", -2.84, 0.0, 2.84]]}, "notes": {"on all the methods": ["These values are for this defect alone, spread at random, with no clusters or precipitates. The higher concentrations may be far more than the crystal can dissolve.", "Scattering by the defect's spin, or by its hopping between equivalent distortions, is left out.", "Spin–orbit coupling is left out.", "In r²SCAN, the added resistivity at 1e20 per cm³ changes by 1.6% without the finest mesh of wavevectors, by relaxation times, and by 13% if the second neighbours' own force constants come from the strain alone.", "The pure crystal's own force constants and scattering rates were calculated once beforehand, in 722 core-hours, which the runs below leave out."]}, "run_times": ["r²SCAN relaxation in VASP, 27 runs (64 to 216 atoms): 384 to 11,583 s each on 32 vCPUs (AMD EPYC, Intel Xeon).", "r²SCAN force constants in VASP, 4 runs (64 to 216 atoms): 1,828 to 21,651 s each on 32 vCPUs (AMD EPYC, Intel Xeon).", "the change in the force constants, and the supercell's stability, 4 runs: 1 to 2 s each on 4 vCPUs (AMD EPYC, Intel Xeon).", "the T-matrix, and the Boltzmann equation in phono3py: 385 s on 16 vCPUs (AMD EPYC).", "the scattering's phase shifts, for any resonances: 72 s on 16 vCPUs (AMD EPYC).", "HSE06 relaxation in VASP (64 atoms): 6,887 s on 32 vCPUs (AMD EPYC).", "HSE06 single point, with the orbitals' phases, in VASP (64 atoms): 4,603 s on 32 vCPUs (AMD EPYC).", "force constants in VASP, with no result: 22,141 s on 32 vCPUs (AMD EPYC).", "HSE06 force constants in VASP (64 atoms): 27,558 s on 32 vCPUs (AMD EPYC).", "PBEsol relaxation in VASP (64 atoms): 1,880 s on 16 vCPUs (AMD EPYC)."]}